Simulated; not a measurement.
{"formula": "Ni3Sb", "space_group": "Fm-3m", "property": "dilute substitutional solute", "of": {"solute": "Te"}, "method": {"name": "r²SCAN supercell, relaxed in a fixed cell and corrected for its strain", "program": "dft", "known_error": "In pure non-magnetic metals, plain r²SCAN missed 22 measured heats of solution by 0.13 eV on average and up to 0.5, 32 changes of volume by 0.6 Å³ and up to 3.8, with transition metals' the worst, and 18 bindings with a vacancy by 0.07 eV and up to 0.2, and all three heats at saturation were 0.3 to 0.7 eV too high; no compound was checked."}, "notes": ["One atom of Te took the place of one of Sb or Ni in a supercell of 64 atoms that repeats every 10.2 Å, and the atoms were relaxed in the fixed cell. Each of three unlike sites was calculated.", "An element's sites are numbered in the order in which the structure lists them.", "The values leave out spin–orbit coupling.", "The remaining notes are on the crystal's structure and ground state.", "A real form can lie above another if it is made at high pressure or temperature. DFT can also misrank two forms, as r²SCAN puts rutile above anatase, and hcp Co above bcc."], "caution": "The crystal's structure or ground state is in some doubt; see the notes after the results.", "values": {"heat_of_solution_from_its_element_eV": null, "heat_of_solution_at_saturation_eV": null, "change_of_volume_Å3_per_solute_atom": null}, "structure": {"cell": {"a": 5.865}, "sites": [["Ni", "4a", 0, 0, 0], ["Ni", "8c", 0.25, 0.25, 0.25], ["Sb", "4b", 0.5, 0.5, 0.5]], "relaxed_in": "r²SCAN", "starting_structure": "a calculated one from the Materials Project"}, "ground_state": {"method": "r²SCAN", "program": "dft", "energy_above_hull_meV_per_atom": 68, "magnetic_order": "none"}, "notes_on_the_results": {"notes": ["With the Te on Sb, a check fails. Of the 13 atoms over 5.1 Å away, it moves 1 by more than the 0.5 Å that is allowed. The largest such move is Ni's 0.75 Å, so the supercell may be too small for it, or the crystal unstable. The crystal itself has a lower form, into which the defect lets it relax. With the atom put back, the supercell of 64 atoms relaxes to 17 meV per atom under the crystal, or 1.12 eV in all. There Ni has moved furthest, by 0.86 Å, and to within 0.1 Å the space group is R3m. So the numbers below are only as calculated, and none counts as a value.", "Its heat of solution on Sb is 0.16 eV, counted from trigonal Te (space group P3_121). By these energies the host lies above a mixture of other phases, and so can't grow in equilibrium. The conditions that those would set stand in for its growth, with a chemical potential, counted from the element at 0 K, of −0.51 eV for Sb. The heat would be 2.12 eV on Ni2 and 2.32 eV on Ni1. At saturation the heat on Sb is 0.66 eV, with chemical potentials, counted from the elements at 0 K, of −0.50 eV for Te and −0.51 eV for Sb, in equilibrium with elemental Ni, solid NiSb from the Materials Project and solid Ni₅SbTe₂ from Alexandria. That heat depends on how stable solid Ni₅SbTe₂ really is, for which only a predicted structure was used. The higher the heat at saturation, the less dissolves. The host lies 68 meV per atom above its competing phases of other formulas, and is taken as level with them for the chemical potentials, which is a convention: setting them by the host and some of those phases could move a heat by many times that much.", "With the Te on Sb, relaxing moves the nearest atoms: 14 Ni by between 0.83 Å inwards and 0.88 Å outwards. The Te ends 0.83 Å off the site, and as nearest neighbours has 11 Ni at 2.49 to 2.63 Å. By the cell's stress and the host's bulk modulus, each atom of Te would swell the crystal by 0.8 Å³, or 6% of a mean atom's volume. The solute is set against the supercell relaxed without it, which lies 1.12 eV under the undistorted crystal. This state has no moments, and no run started with one on the solute.", "With the Te on Ni2, a check fails. Of the 13 atoms over 5.1 Å away, it moves 2 by more than the 0.5 Å that is allowed. The largest such move is Ni's 0.57 Å, so the supercell may be too small for it, or the crystal unstable. The crystal itself has a lower form, into which the defect lets it relax. With the atom put back, the supercell of 64 atoms relaxes to 17 meV per atom under the crystal, or 1.12 eV in all. There Ni has moved furthest, by 0.86 Å, and to within 0.1 Å the space group is R3m. With the Te on Ni1, a check fails. Of the 13 atoms over 5.1 Å away, it moves 1 by more than the 0.5 Å that is allowed. The largest such move is Sb's 0.73 Å, so the supercell may be too small for it, or the crystal unstable. The crystal itself has a lower form, into which the defect lets it relax. With the atom put back, the supercell of 64 atoms relaxes to 17 meV per atom under the crystal, or 1.12 eV in all. There Ni has moved furthest, by 0.86 Å, and to within 0.1 Å the space group is R3m. That bears only on a much dearer site's figure.", "No site between the atoms was calculated. Each cell was relaxed again after the Te had been pushed 0.3 Å off its place, so that no symmetry could hold it. That lowered the cell's energy by 1.21 eV for the lone Te on Sb, 1.95 eV for the lone Te on Ni2 and 1.59 eV for the lone Te on Ni1, and the results above are for those forms. A lower form may still have been missed. Zero-point motion and the entropy of vibrations are left out.", "The remaining notes are on the crystal's structure and ground state.", "Another structure of this formula, one built by analogy with a form of Pt₃Sb, in space group I4/mmm, lies 48 meV per atom below the crystal.", "Another structure of this formula, a measured one (COD 1537947) in space group Pmmn, lies 40 meV per atom below the crystal."]}, "run_times": {"this_property": ["Choice of a supercell: 3 s on 16 vCPUs (AMD EPYC).", "r²SCAN single point, 3 runs (4 atoms, 3,456 k-points): 4 s each on 4 vCPUs (AMD EPYC), summing to 12 s.", "r²SCAN single point, 15 runs (64 atoms): from 23 s (3×3×3 k-mesh, spin-polarised) to 17 min (6×6×6 k-mesh) on 16 vCPUs, summing to 79 min.", "r²SCAN relaxation in a fixed cell, 12 runs (64 atoms, 3×3×3 k-mesh): from 12 s (5 steps) to 11 min (12 steps) on 16 vCPUs, summing to 36 min.", "Together these used 31 vCPU-hours.", "Its runs, timed or not, include those on the perfect crystal, but not any shared ones behind its elements' energies and its competing phases."]}}